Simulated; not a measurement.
{"formula": "LaZrPd2Sb2", "space_group": "P-3m1", "property": "Bader charges", "method": {"name": "r²SCAN, with Bader's analysis of the density", "program": "our DFT code", "known_error": "In our tests on over 100 crystals, our DFT code's and VASP's mean charges of an element differed by 0.01 e in the median, and by about 0.3 e at most, in perchlorates, where our DFT code's match a calculation with all the electrons."}, "notes": ["A Bader charge is not an oxidation state: in a salt it's usually smaller, and in an alloy it also counts how the atoms share the space.", "Our own script averages the atoms' charges, and gives any maximum of the density on a bond between two like atoms of a non-metal or metalloid to those atoms.", "Electrons between the atoms, as in an electride, count as an atom's unless the density has a maximum there.", "The values leave out spin–orbit coupling."], "caution": "The crystal's structure or ground state is in some doubt; see the notes after the results.", "structure": {"cell": {"a": 4.597, "c": 7.431}, "sites": [["La", "1a", 0, 0, 0], ["Zr", "1b", 0, 0, 0.5], ["Pd", "2d", "1/3", "2/3", 0.3396], ["Sb", "2d", "1/3", "2/3", 0.7378]], "relaxed_in": "r²SCAN", "starting_structure": "a calculated one from the Alexandria database"}, "values": {"mean_charges_e": {"La": 1.5, "Zr": 1.53, "Pd": -0.82, "Sb": -0.7}, "mean_basin_volumes_Å3": {"La": 23.6, "Zr": 15.2, "Pd": 21.0, "Sb": 27.6}}, "ground_state": {"method": "r²SCAN", "program": "our DFT code", "energy_above_hull_meV_per_atom": 44, "magnetic_order": "antiferromagnetic"}, "notes_on_the_results": {"notes": ["The remaining notes are on the crystal's structure and ground state.", "DFT often gives a metal weak moments that the real one lacks, so this one's may not be real."]}, "run_times": {"this_property": ["Our DFT code, r²SCAN single point with Bader charges (12 atoms, 576 k-points, spin-polarised): 1.9 min on 16 vCPUs (AMD EPYC)."]}}